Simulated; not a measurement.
{"formula": "Cs2Te2", "space_group": "P-62m", "property": "Bader charges", "method": {"name": "r²SCAN+rVV10, with Bader's analysis of the density", "program": "our DFT code", "known_error": "In our tests on over 100 crystals, our DFT code's and VASP's mean charges of an element differed by 0.01 e in the median, and by about 0.3 e at most, in perchlorates, where our DFT code's match a calculation with all the electrons."}, "notes": ["A Bader charge is not an oxidation state: in a salt it's usually smaller, and in an alloy it also counts how the atoms share the space.", "Our own script averages the atoms' charges, and gives any maximum of the density on a bond between two like atoms of a non-metal or metalloid to those atoms.", "The values leave out spin–orbit coupling.", "The remaining notes are on the crystal's structure and ground state.", "Without spin–orbit coupling, a narrow gap in r²SCAN+rVV10 of a compound of Sb, Te, Hg or Tl can be too wide as well as too narrow.", "With spin–orbit coupling a gap in r²SCAN+rVV10 is usually too narrow, so it needn't be nearer the real one than the gap without."], "caution": "The crystal's structure or ground state is in some doubt; see the notes after the results.", "structure": {"cell": {"a": 10.465, "c": 6.624}, "sites": [["Cs", "3f", 0.3206, 0, 0], ["Cs", "3g", 0.6545, 0, 0.5], ["Te", "2e", 0, 0, 0.2895], ["Te", "4h", "1/3", "2/3", 0.2115]], "relaxed_in": "r²SCAN+rVV10", "starting_structure": "a calculated one from the Alexandria database"}, "values": {"mean_charges_e": {"Cs": 0.76, "Te": -0.76}, "mean_basin_volumes_Å3": {"Cs": 42.6, "Te": 54.3}}, "ground_state": {"method": "r²SCAN+rVV10", "program": "our DFT code", "energy_above_hull_meV_per_atom": 47, "magnetic_order": "none"}, "notes_on_the_results": {"notes": ["The basins leave out 7% of the cell, where the density is under 0.001 electrons per bohr³.", "The remaining notes are on the crystal's structure and ground state.", "The crystal lies 47 meV per atom above another structure of this formula, one from the Materials Project in space group Pbam."]}, "run_times": {"this_property": ["Our DFT code, r²SCAN+rVV10 single point with Bader charges (12 atoms, 96 k-points): 78 s on 4 vCPUs (Intel Xeon)."]}}